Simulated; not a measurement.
{"formula": "YZn9Al2", "space_group": "I4_1/amd", "property": "electric field gradients and quadrupole couplings", "method": {"name": "r²SCAN", "program": "dft", "known_error": "In our tests on 74 crystals, 83 quadrupole couplings of various elements lay typically 10% from the measured ones, and within 25% four times in five, though small ones can be far off."}, "notes": ["The gradients are for atoms at rest. Vzz is the tensor's principal value of largest size. A coupling is the size of eQVzz/h, for the isotope's tabulated quadrupole moment Q (Stone, IAEA, INDC(NDS)-0833, 2021). A site's number counts its element's sites in the structure's order."], "caution": "Some of these results are doubtful; see the notes after them.", "structure": {"origin_choice": 2, "cell": {"a": 10.429, "c": 6.931}, "sites": [["Y", "4a", 0, 0.75, 0.125], ["Zn", "4b", 0, 0.25, 0.375], ["Zn", "32i", 0.1213, 0.0435, 0.1738], ["Al", "8d", 0, 0, 0.5]], "relaxed_in": "r²SCAN", "starting_structure": "a calculated one from the Alexandria database"}, "values": {"sites": {"Y": {"Vzz_1e21_V_per_m2": 1.13, "asymmetry": 0.0}, "Zn1": {"Vzz_1e21_V_per_m2": -0.57, "asymmetry": 0.0, "isotope": "67Zn", "quadrupole_coupling_size_MHz": 1.68, "highest_NQR_line_MHz": 0.504}, "Zn2": {"Vzz_1e21_V_per_m2": -1.98, "asymmetry": 0.85, "isotope": "67Zn", "quadrupole_coupling_size_MHz": 5.83, "highest_NQR_line_MHz": 1.58}, "Al": {"Vzz_1e21_V_per_m2": -1.48, "asymmetry": 0.29, "Vzz_axis": "at right angles to c", "isotope": "27Al", "quadrupole_coupling_size_MHz": 5.24, "highest_NQR_line_MHz": 1.55}}}, "ground_state": {"method": "r²SCAN", "program": "dft", "energy_above_hull_meV_per_atom": 50, "magnetic_order": "none"}, "notes_on_the_results": {"notes": ["By Löwdin's projections, Al's p orbital along the axis of Vzz holds 1.24 electrons, and the two across it 1.15 each on average. These counts move charge from anions to cations, so they compare only between sites with like neighbours, and to about 0.03 electron. In our tests an imbalance of under 0.2 electron followed the gradient poorly.", "At Y, Zn1 and Zn2, a coarser mesh of k-points may change the gradient by up to a quarter, or by 0.04 × 10²¹ V/m² where it is small.", "Where the asymmetry is near 1, Vzz's sign and axis say little."]}, "run_times": {"this_property": ["r²SCAN single point with electric field gradients, 2 runs (24 atoms): 6 s (256 k-points) and 20 s (500 k-points) on 16 vCPUs.", "r²SCAN single point (24 atoms, 256 k-points): 10 s on 16 vCPUs (AMD EPYC).", "Together these used 9.6 vCPU-minutes."]}}